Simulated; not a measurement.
{"formula": "BaScTe3", "space_group": "Pnma", "property": "orbital make-up of the electronic states", "method": {"name": "r²SCAN+rVV10, with Löwdin's projections of the states", "program": "our DFT code", "known_error": "In our tests on 61 crystals, our DFT code and VASP agreed within 0.05 eV on a centre and 1 point on a share nine times in ten, but another choice of orbitals often changes a share by 10 to 60% of itself, and typically moves a centre by 0.1 eV, or by 0.3 for an early metal's d and 0.7 for a metal's p."}, "notes": ["Our DFT code projects the states on free atoms' orbitals, made orthogonal by Löwdin's method, and our own script averages over energy, so counts and shares are approximate.", "A shell's centre is the mean energy of the middle 80% of its filled states, over all its element's atoms, and its marks are the means around their 10% and 90% points. Its count includes its share of the bonds, so a formally empty shell has one too.", "Energies are from the Fermi level, and states are counted down to −17 eV. A shell may have gaps between its marks, so its centre is a mean and needn't be a level. Weight in a distant band can pull a mark far out, and the centre too.", "Densities of states are of both spins, and are converged to about 5%, except beside narrow peaks and in dips. Those at the Fermi level are averaged over about 0.1 eV, so beside a steep edge they take in its tail.", "The rest of the states lies in shells that aren't named, such as most elements' outer s, or in no orbital, as between the atoms. Most metals' empty p shells aren't projected on, so their neighbours' counts and shares take in part of that weight.", "The empty d shell of Ba is projected on for the shares, and not for the counts.", "The d shells of Ba and Sc are wide enough to take in part of the neighbours' states, so their weight in the filled states and at the Fermi level can be too high.", "These states are calculated without spin–orbit coupling, which would split Ba 5p and Te 5p."], "values": {"filled_shells": {"Ba 5p": {"electrons_per_atom": 6.0, "centre_eV": -12.76, "lower_mark_eV": -12.9, "upper_mark_eV": -12.1}, "Sc 3d": {"electrons_per_atom": 1.7, "centre_eV": null, "lower_mark_eV": null, "upper_mark_eV": -0.5}, "Te 5s": {"electrons_per_atom": 1.8, "centre_eV": -10.11, "lower_mark_eV": -10.9, "upper_mark_eV": -9.2}, "Te 5p": {"electrons_per_atom": 4.8, "centre_eV": -1.67, "lower_mark_eV": -3.2, "upper_mark_eV": -0.4}}, "states_at_the_fermi_level_per_eV_per_atom": 0.46, "mean_states_per_eV_per_atom_in_ranges_from_the_fermi_level": {"−1.5 to 0 eV": 1.09, "−0.3 to 0 eV": 0.7, "0 to 0.3 eV": 0.38, "0 to 1.5 eV": 0.13}, "shares_at_the_fermi_level_percent": {"Te 5p": 86, "Sc 3d": 7, "Ba 5d": 3, "Te 5s": 1, "the rest": 2}, "states_at_the_fermi_level_per_eV_per_atom_of_its_element": {"Ba 5d": 0.08, "Sc 3d": 0.17, "Te 5s": 0.006, "Te 5p": 0.66}}, "structure": {"cell": {"a": 9.428, "b": 4.368, "c": 16.062}, "sites": [["Ba", "4c", 0.0769, 0.25, 0.1747], ["Sc", "4c", 0.3391, 0.25, 0.9452], ["Te", "4c", 0.2055, 0.25, 0.7863], ["Te", "4c", 0.3375, 0.25, 0.5087], ["Te", "4c", 0.4724, 0.25, 0.1077]], "relaxed_in": "r²SCAN+rVV10", "starting_structure": "a calculated one from the Alexandria database"}, "ground_state": {"method": "r²SCAN+rVV10", "program": "our DFT code", "energy_above_hull_meV_per_atom": 81, "magnetic_order": "none"}, "notes_on_the_results": {"notes": ["Part of Sc 3d lies far down, among the s bands, which pull its lower mark down to −6.5 eV, and can pull its centre too, which comes out at −1.74 eV, so neither is given as a value.", "Within 1.5 eV of the Fermi level the density of states, per eV and atom and averaged over about 0.1 eV, is highest (1.39) at −1.45 eV. It stays above half of that from −2.23 to −0.18 eV, which reaches beyond those 1.5 eV. Unaveraged, it is under 0.002, as in a gap or a very light band, from about +0.98 to +1.43 eV."]}, "run_times": {"this_property": ["Our DFT code, r²SCAN+rVV10 single point with density of states, 2 runs (20 atoms, 96 k-points, 420-point k-mesh for the density of states): 2.8 to 3.1 min each on 16 vCPUs (Intel Xeon).", "Of these, the runs added for the analysis of the shells (methods run: r²SCAN+rVV10) used 45 vCPU-minutes.", "Of these, the runs added for the analysis of the Fermi level (methods run: r²SCAN+rVV10) used 50 vCPU-minutes.", "A calculation may also rest on runs that weren't added for it."]}}